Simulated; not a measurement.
{"step": "MoO(PhEt)* → Mo(PhEt)* + O*", "covered_by": "O*, 22 in the cell, or 13.2 a nm²", "abbreviations": {"PhEt": "ethylbenzene, C8H10"}, "face": "Mo(321)", "about": "Part of a network of reactions for the thermal atomic layer deposition of Mo on itself. The slab was cut from the crystal at rev-vdW-DF2's lattice (a = 3.149 Å), and is 8.2 Å thick, with its lowest 45% of atoms held. It has narrow (110) terraces, between close-packed steps. In rev-vdW-DF2's tests of this slab with Cl, CO and an adatom, a finer k-mesh than the energies' moved an energy of adsorption by up to 0.02 eV (0.9%), a wider cell (where the site was the same) by 0.010 eV (0.5%), and more held layers by 0.007 eV (0.4%), where the percentages are of those energies' mean size.", "method": "Plane-wave PAW DFT in our DFT code. rev-vdW-DF2 made the structures and vibrations, from starts that learned potentials proposed, and r²SCAN+rVV10, optB88-vdW and RPBE are single points on those structures. optB88-vdW is close kin to rev-vdW-DF2, so their agreement shows little. RPBE has no dispersion, so it binds large fragments too weakly, to the slab and to each other. A star marks what is adsorbed. Energies are electronic, with no zero-point energy unless they say so. PET-MAD ran with D3 dispersion. The slab is Mo99, with its lowest 45 atoms held, in a cell of 1.67 nm² by 25 Å, with a dipole correction. Its k-mesh is 2×2 shifted for structures and 2×2 shifted for energies, which are extrapolated from a Gaussian smearing of 0.2 eV. Each energy had a search for lower electronic states. rev-vdW-DF2's also tested for a magnet, and the other methods have spin only where it found one. In a bond or a structure the slab's atoms are marked (s) and the layer's (l), and z is from the slab's highest atom under the layer alone. Atoms count as bonded within 1.22 times the sum of their covalent radii plus 0.1 Å, and hollows of different stacking aren't told apart. Wavenumbers are with the slab held still, so by the reduced mass the stretch of a bond to one of its atoms is too low, by up to about half where that atom is much the lighter. The layer is held still too, so the stretch of a heavy atom's bond to one of its light atoms can be several times too low. The layer's copies are spectators, and whatever the equation names is added to them. Every structure has that same count, which stay whole on the slab but are arranged anew, and its energy is taken against the layer alone, as its own search arranged it, which needn't be the lowest way. What is added can squeeze the spectators into the rest of a small cell, which can cost more than on a wide face at this coverage. Only a metal atom that is added, bare or in a complex, may bond to spectators, and not if one of its ligands is their like. Any other bond to one counts as another species, and so as another step. Whether such a layer would form, or last at a process's temperature, isn't tested here. Each reactant and product is at its lowest found, in a cell of its own with the whole layer.", "the_layer_alone_in_rev-vdW-DF2": {"copies_by_their_bonds": {"O to 3 Mo": 9, "O to 4 Mo": 7, "O to 2 Mo": 6}}, "search": "The learned potential PET-MAD began 36 scans and 80 guesses with the bonds half made, tried tops in 96 further arrangements of the spectators, and refined the lowest. A further search put DFT's top on the clean face among the spectators. DFT tried only the lowest few paths, and a lower one may exist. Moves between sites, of the spectators too, are taken to be faster than the step.", "known_errors": ["Against 15 barriers of small molecules on Ru, Rh, Ir and NiAl, derived from measurements (three are those of functionals that match molecular beams, one of them RPBE), the mean absolute error was 0.41 eV (46% of the mean size) in rev-vdW-DF2, 0.50 (55%) in r²SCAN+rVV10, 0.35 (39%) in optB88-vdW and 0.16 (18%) in RPBE. On average rev-vdW-DF2 put the 7 from the gas 0.56 eV (77%) too low, the 5 splittings on the surface 0.29 eV (31%) too low and the 3 recombinations 0.28 eV (22%) too high. In rev-vdW-DF2, 29 differences between them of over 0.2 eV (0.87 on average) were 58% off, and 86% had the right sign. So rev-vdW-DF2 missed our pass mark (0.2 eV and 25%, with differences under 50% off and 85% right in sign). RPBE met it. Trends between faces are barely tested. No measured case had a halogen, a precursor or a large ligand, or was on Mo or a silicide.", "In all 26 whole reactions that were checked against tabulated enthalpies (of metal halides, carbonyls and RuO₄), all four methods put the way from the gaseous precursor to the film too far uphill, by a mean 1.6 to 1.9 eV a molecule (47% to 57% of the mean size). Their spread doesn't show this error, and how it's shared among the steps is unknown.", "That check is of clean faces. Among spectators only two values were checked, water's binding among O on Ru and CO's barrier to burning among O on Rh (with 0.44 of a layer, against the measured 0.5), and the mean absolute error was 0.18 eV (20% of the mean size) in rev-vdW-DF2, 0.33 (37%) in r²SCAN+rVV10, 0.18 (21%) in optB88-vdW and 0.27 (30%) in RPBE. These are too few for a pass.", "A lower arrangement may exist. A fragment that is no step's reactant has seldom had such a start.", "Of 161 random states and tops on covered faces, a search twice as long from another seed found one lower by over 0.1 eV for 29 (18%), by 1.12 eV at most, and only a higher one for 25. It found one for 1 of the 2 that had none.", "In 14 random cases with no spin in the narrower cells, VASP's r²SCAN+rVV10 gave the saddles' heights over their two ends within 0.008 eV of this program's on average (1.0% of their mean size), and 0.04 eV at worst."], "outcome": "The top is a saddle that was converged on DFT's forces, with a negative curvature along its mode. DFT relaxations from its two sides gave the structures before and after it. Those could stop at 0.05 eV/Å, so either may be a shelf and no true minimum.", "top_above_the_reactants_eV": {"covered": {"rev-vdW-DF2": 1.86, "r²SCAN+rVV10": 2.0, "optB88-vdW": 1.85, "RPBE": 1.56, "range": "0.44 eV, 24% of their mean size (0.15 eV without RPBE)"}, "clean": {"r²SCAN+rVV10": 1.02, "RPBE": 0.9}}, "rise_of_the_top_from_the_clean_face_eV": {"r²SCAN+rVV10": 2.13, "optB88-vdW": 1.74, "RPBE": 1.99, "signs": "agree"}, "rates": {"about": "By transition-state theory, at kT/h over the highest in free energy of the top and the two sides, with no tunnelling, diffusion or count of equivalent paths. Where two fragments meet, a constant is per site, and is to be multiplied by both coverages. The adsorbate's atoms vibrate harmonically on a rigid slab, with imaginary modes and those under 50 cm⁻¹ raised to that, which understates the entropy of what is loosely bound. They leave out the layer's own vibrations and the entropy of its arrangements. The products apart have no energy here, so no rise to them is counted.", "°C": [200, 300, 400], "forward": {"rev-vdW-DF2_zero_point_change_to_the_top_eV": -0.02, "rev-vdW-DF2_prefactor_over_the_top_at_300_°C_per_s": "9.1e+12", "log10_rate_constant_per_s": {"rev-vdW-DF2": [-6.7, -3.2, -0.8], "r²SCAN+rVV10": [-8.1, -4.4, -1.8], "optB88-vdW": [-6.6, -3.1, -0.7], "RPBE": [-3.5, -0.6, 1.5], "range": [4.6, 3.8, 3.3], "range_without_RPBE": [1.5, 1.3, 1.1]}}}, "in_rev-vdW-DF2": {"apart": {"MoO(PhEt)*": "Mo to 5 Mo; O to 4 Mo", "O*": "O to 3 Mo"}, "along_the_path": {"before": {"eV_against_the_top_on_the_structures_mesh": -0.6, "parting_Mo1–O20_Å": 2.15, "bonded": "Mo to 5 Mo; O to 4 Mo"}, "top": {"eV_against_the_top_on_the_structures_mesh": 0.0, "parting_Mo1–O20_Å": 2.85, "bonded": "Mo to 5 Mo; O to 4 Mo"}, "after": {"eV_against_the_top_on_the_structures_mesh": -0.77, "parting_Mo1–O20_Å": 3.63, "bonded": "Mo to 6 Mo; O to 4 Mo"}}, "at_the_top": {"bonds_to_the_slab_Å": {"Mo1–Mo(s)": [2.49, 2.8, 2.9, 2.95, 3.43], "O20–Mo(s)": [2.06, 2.08, 2.16, 2.37]}, "own_bonds_Å": {"C2–C6": 1.52, "Mo1–C9": 2.53, "C6–C9": 1.51, "Mo1–C10": 2.46, "C9–C10": 1.42, "Mo1–C12": 2.4, "C10–C12": 1.42, "Mo1–C14": 2.41, "C12–C14": 1.42, "Mo1–C16": 2.38, "C14–C16": 1.42, "Mo1–C18": 2.41, "C9–C18": 1.42, "C16–C18": 1.42}, "bader_charge_e": -0.4, "bader_charges_e": {"Mo1": 0.54, "C2": 0.03, "C6": 0.05, "C9": -0.05, "C10": -0.08, "C12": -0.1, "C14": -0.11, "C16": -0.12, "C18": -0.13, "O20": -1.09}, "work_function_eV": {"the_layer_alone": 6.22, "with_it": 5.43}, "wavenumbers_cm-1": "143i 50 78 82 93 105 160 170 211 234 256 269 269 303 373 389 404 446 484 530 586 620 738 741 816 872 916 943 961 968 990 1002 1019 1050 1074 1141 1143 1167 1247 1272 1324 1352 1374 1396 1406 1440 1441 1452 1483 1503 2901 2959 2994 3022 3040 3076 3096 3097 3107 3118", "to_the_nearest_spectators_Å": ["H15–O(l) 2.11", "O20–O(l) 2.75", "H13–O(l) 2.77"], "structure_Å": "Mo1 0.00 0.00 0.55; C2 2.70 2.61 2.91; H3 3.05 3.62 3.16; H4 3.03 2.39 1.88; H5 3.21 1.90 3.58; C6 1.18 2.56 3.03; H7 0.72 3.36 2.44; H8 0.89 2.76 4.08; C9 0.51 1.25 2.69; C10 -0.89 1.23 2.49; H11 -1.44 2.17 2.46; C12 -1.60 0.01 2.34; H13 -2.68 0.02 2.20; C14 -0.90 -1.22 2.42; H15 -1.46 -2.16 2.41; C16 0.51 -1.21 2.53; H17 1.06 -2.16 2.59; C18 1.21 0.02 2.63; H19 2.30 0.01 2.73; O20 2.27 1.41 -0.45; Mo(s) -1.18 -0.83 -1.96; Mo(s) 1.14 0.52 -1.95; Mo(s) -0.90 2.23 -1.16; Mo(s) -1.18 -3.10 -0.33; Mo(s) 1.21 -1.95 -0.42; Mo(s) 3.58 1.84 -1.99; Mo(s) 1.47 3.53 -1.13; Mo(s) 3.41 -0.41 -0.24; O(l) -2.52 -3.27 0.97; O(l) 4.65 2.79 -0.51; O(l) -4.60 0.57 0.28"}}, "notes": ["Mo(PhEt)* is bonded to a spectator, which the reactant and the top weren't allowed to be. So the two sides aren't alike, and no energy or rate is taken from the products.", "MoO(PhEt)* is bound differently on the clean face (Mo to 6 Mo; C to 2 Mo (×4); C to 1 Mo (×2); O to 2 Mo), so the two faces' values are of unlike states.", "The two faces' tops are bound in unlike ways, so their difference includes a change of path."], "doubts": ["Some of these results are doubtful; see the notes after them."], "notes_on_the_results": {"doubts": ["MoO(PhEt)* on the clean face has a ring that lies on the slab, and holds its Mo by only one carbon, so it's well on the way to splitting."]}, "run_times": ["a search for a fragment's layers with the learned potential PET-MAD (139 atoms): 3,742 s on 16 vCPUs (AMD EPYC).", "anneals by molecular dynamics, and relaxations with a learned potential, and not DFT (121 atoms): 157 s on one shared H100.", "relaxations with a learned potential, and not DFT (121 atoms): 2 s on one shared H100.", "rev-vdW-DF2 relaxation of a slab in our DFT code, 4 runs (121 atoms): 163 to 266 s each on 16 vCPUs (AMD EPYC, Intel Xeon).", "rev-vdW-DF2 single point on a slab in our DFT code, with a search for lower electronic states, 3 runs (121 to 141 atoms): 62 to 1,826 s each on 16 vCPUs (AMD EPYC, Intel Xeon).", "a search for a fragment's poses with the learned potential PET-MAD (119 atoms): 1,296 s on 16 vCPUs (AMD EPYC).", "a search for a step's saddles with the learned potential PET-MAD, 3 runs (119 to 141 atoms): 413 to 2,270 s each on 16 vCPUs (AMD EPYC, Intel Xeon).", "a search for a fragment's poses among spectators with the learned potential PET-MAD (141 atoms): 850 s on 16 vCPUs (AMD EPYC).", "rev-vdW-DF2 search for a saddle and its ends in our DFT code, with the learned potential PET-MAD choosing the steps (141 atoms): 2,431 s on 16 vCPUs (Intel Xeon).", "r²SCAN+rVV10 single point on a slab in our DFT code, with a search for lower electronic states, 2 runs (121 to 141 atoms): 269 to 502 s each on 16 vCPUs (AMD EPYC).", "optB88-vdW single point on a slab in our DFT code, with a search for lower electronic states, 2 runs (121 to 141 atoms): 101 to 108 s each on 16 vCPUs (AMD EPYC, Intel Xeon).", "RPBE single point on a slab in our DFT code, with a search for lower electronic states, 2 runs (121 to 141 atoms): 53 to 58 s each on 16 vCPUs (AMD EPYC, Intel Xeon).", "rev-vdW-DF2 force constants of an adsorbate by finite differences in our DFT code, 4 runs (141 atoms): 1,188 to 2,453 s each on 16 vCPUs (AMD EPYC, Intel Xeon)."]}